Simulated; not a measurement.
{"formula": "TiO2", "space_group": "Pnma", "property": "orbital make-up of the electronic states", "method": {"name": "r²SCAN, with Löwdin's projections of the states", "program": "our DFT code", "known_error": "In our tests on 61 crystals, our DFT code and VASP agreed within 0.05 eV on a centre and 1 point on a share nine times in ten, but another choice of orbitals often changes a share by 10 to 60% of itself, and typically moves a centre by 0.1 eV, or by 0.3 for an early metal's d and 0.7 for a metal's p."}, "notes": ["Our DFT code projects the states on free atoms' orbitals, made orthogonal by Löwdin's method, and our own script averages over energy, so counts and shares are approximate.", "A shell's centre is the mean energy of the middle 80% of its filled states, over all its element's atoms, and its marks are the means around their 10% and 90% points. Its count includes its share of the bonds, so a formally empty shell has one too.", "What a shell has below the lowest energy that is counted, as in the 2s bands of N, O and F, is left out, so its count can be short.", "Energies are from the valence-band top, and states are counted down to −12 eV. A shell may have gaps between its marks, so its centre is a mean and needn't be a level. Weight in a distant band can pull a mark far out, and the centre too.", "The shares of the highest filled and the lowest empty state are means over any states that are degenerate with them. Those within 0.3 eV can differ, since a flatter band nearby can outweigh that state.", "The rest of the states lies in shells that aren't named, such as most elements' outer s, or in no orbital, as between the atoms. Most metals' empty p shells aren't projected on, so their neighbours' counts and shares take in part of that weight.", "The remaining notes are on the crystal's structure and ground state.", "A crystal with this formula and space group has been made, but this one began from another, predicted structure, and needn't have the same arrangement of atoms.", "The gap in r²SCAN is typically 20 to 30% too narrow, by our tests."], "structure": {"cell": {"a": 18.728, "b": 2.96, "c": 4.691}, "sites": [["Ti", "4c", 0.0697, 0.25, 0.0536], ["Ti", "4c", 0.3114, 0.25, 0.0521], ["O", "4c", 0.1404, 0.25, 0.3444], ["O", "4c", 0.2378, 0.25, 0.7235], ["O", "4c", 0.3841, 0.25, 0.3354], ["O", "4c", 0.4823, 0.25, 0.7085]], "relaxed_in": "r²SCAN", "starting_structure": "a calculated one from the Materials Project"}, "values": {"filled_shells": {"Ti 3d": {"electrons_per_atom": 1.9, "centre_eV": -3.49, "lower_mark_eV": -4.8, "upper_mark_eV": -1.5}, "O 2p": {"electrons_per_atom": 4.9, "centre_eV": -2.63, "lower_mark_eV": -4.5, "upper_mark_eV": -0.9}}, "shares_within_0.3_eV_of_the_valence_band_top_percent": {"O 2p": 96, "Ti 3d": 3, "the rest": 1}, "shares_within_0.3_eV_of_the_conduction_band_bottom_percent": {"Ti 3d": 92, "O 2p": 6, "the rest": 2}, "shares_of_the_highest_filled_state_percent": {"O 2p": 97, "Ti 3d": 2, "the rest": 1}, "shares_of_the_lowest_empty_state_percent": {"Ti 3d": 95, "O 2p": 4, "the rest": 1}}, "ground_state": {"method": "r²SCAN", "program": "our DFT code", "energy_above_hull_meV_per_atom": 39, "magnetic_order": "none"}, "notes_on_the_results": {"notes": ["The remaining notes are on the crystal's structure and ground state.", "The crystal lies 39 meV per atom above another structure of this formula, a measured one (COD 7206075) in space group I4_1/amd."]}, "run_times": {"this_property": ["Our DFT code, r²SCAN single point with density of states (24 atoms, 162 k-points, 684-point k-mesh for the density of states): 34 s on 16 vCPUs (AMD EPYC)."]}}